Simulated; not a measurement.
{"formula": "KPbTaSe4", "space_group": "P2_1/m", "property": "electric field gradients and quadrupole couplings", "method": {"name": "r²SCAN+rVV10", "program": "dft", "known_error": "In our tests on 74 crystals, 83 quadrupole couplings of various elements lay typically 10% from the measured ones, and within 25% four times in five, though small ones can be far off."}, "notes": ["The gradients are for atoms at rest. Vzz is the tensor's principal value of largest size. A coupling is the size of eQVzz/h, for the isotope's tabulated quadrupole moment Q (Stone, IAEA, INDC(NDS)-0833, 2021). A site's number counts its element's sites in the structure's order.", "Spin–orbit coupling is left out, which can move the gradients at and beside Pb and Ta. In our tests it moved some heavy elements' by next to nothing, and Bi's in Bi₂Se₃ by over half.", "We haven't compared a gradient at Pb with measurement, so the known error doesn't cover it.", "The remaining notes are on the crystal's structure and ground state.", "The gap in r²SCAN+rVV10 is typically 20 to 30% too narrow, by our tests.", "With spin–orbit coupling a gap in r²SCAN+rVV10 is usually too narrow, so it needn't be nearer the real one than the gap without."], "values": {"sites": {"K": {"Vzz_1e21_V_per_m2": -0.41, "asymmetry": 0.26, "Vzz_axis": "along c", "isotope": "39K", "quadrupole_coupling_size_MHz": 0.6, "highest_NQR_line_MHz": 0.303}, "Pb": {"Vzz_1e21_V_per_m2": 22.3, "asymmetry": 0.28}, "Ta": {"Vzz_1e21_V_per_m2": -7.24, "asymmetry": 0.71, "isotope": "181Ta", "quadrupole_coupling_size_MHz": 555, "highest_NQR_line_MHz": 113}, "Se1": {"Vzz_1e21_V_per_m2": 7.91, "asymmetry": 0.46}, "Se2": {"Vzz_1e21_V_per_m2": 8.97, "asymmetry": 0.27}, "Se3": {"Vzz_1e21_V_per_m2": -5.55, "asymmetry": 0.57}}}, "structure": {"cell": {"a": 7.121, "b": 7.212, "c": 8.796, "beta": 107.12}, "sites": [["K", "2e", 0.2378, 0.25, 0.4335], ["Pb", "2e", 0.2529, 0.25, 0.9388], ["Ta", "2e", 0.7108, 0.25, 0.8094], ["Se", "2e", 0.9117, 0.25, 0.0802], ["Se", "2e", 0.9126, 0.25, 0.6344], ["Se", "4f", 0.491, 0.5086, 0.764]], "relaxed_in": "r²SCAN+rVV10", "starting_structure": "a calculated one from the Alexandria database"}, "ground_state": {"method": "r²SCAN+rVV10", "program": "dft", "energy_above_hull_meV_per_atom": 25, "magnetic_order": "none"}, "run_times": {"this_property": ["r²SCAN+rVV10 single point with electric field gradients (14 atoms, 96 k-points): 22 s on 16 vCPUs (Intel Xeon)."]}}